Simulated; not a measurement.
{"formula": "CoP3", "space_group": "Im-3", "property": "doping limits", "method": {"name": "r²SCAN supercells of the charged native defects, at one k-point, corrected for their size, and set against HSE06's band edges", "program": "VASP 6.6.1, with our DFT code for the band edges and the permittivity, and pydefect 0.10.1 for the correction", "known_error": "Where two crystals' limits differed by 0.75 eV or more, the one with the lower value had reached the higher measured carrier density in 26 of 26 p-type pairs, mostly against three oxides, and 36 of 47 n-type ones, and in wide gaps the limits can be too hopeful by 0.7 eV or more."}, "notes": ["A limit is the Fermi level at which the first of these native defects costs nothing, and says nothing of whether a dopant dissolves or is shallow."], "caution": "The crystal's structure or ground state is in some doubt; see the notes after the results.", "structure": {"cell": {"a": 7.69}, "sites": [["Co", "8c", 0.25, 0.25, 0.25], ["P", "24g", 0, 0.1455, 0.3478]], "relaxed_in": "r²SCAN", "starting_structure": "a measured one from the Crystallography Open Database"}, "values": {"host_band_gap_eV": 0.19, "p_type_limit_above_valence_band_eV": -1.82, "n_type_limit_below_conduction_band_eV": -0.98, "growth_for_these_limits": "the best for each doping"}, "ground_state": {"method": "r²SCAN", "program": "our DFT code", "energy_above_hull_meV_per_atom": 0, "magnetic_order": "none"}, "notes_on_the_results": {"notes": ["The limits are from vacancies of Co and P; the vacancy of a whole P₄ group; interstitial Co and P; the antisites Co on P and P on Co. Net charges are in brackets, with any spin. The elements' usual charges are no guide here, so each is taken with its electrons paired at growing charges of both signs, up to one that is too great for it, and beyond 4 only as far as its ions' full charges lead. Unpaired electrons are tried where one of those states has a level for them. A listed state needn't be the defect's stable one anywhere in the gap, and at a high charge may include carriers that the host traps beside it. High spins are tried on an added Co atom, but seldom on those around a defect. A defect that rebuilds its bonds in a way that wasn't calculated may cost less, which would make a limit too hopeful. No group was calculated as an interstitial. The supercell has 64 atoms, and its images lie 10.9 Å apart. There, at one mean-value k-point, away from Γ, VASP relaxed 97 defect structures with PBEsol, and then, with r²SCAN, each defect's best at each charge that it held. A relaxation stops, often at its first step in the second functional, once it is predicted to gain under 4 meV more in the first or 8 meV in the second, and that gain is counted. One that runs out of steps may have up to 50 meV left. The size correction (after Kumagai and Oba) uses a static permittivity of 16.8, from our DFT code's perturbation theory with r²SCAN. That functional gives this crystal next to no gap, so the permittivity is a rough one, from a coarse k-mesh that avoids the points of high symmetry, and with the response to a field in HSE06.", "Aligned by the mean electrostatic potential, HSE06's valence-band top lies 0.15 eV below r²SCAN's, and its conduction-band bottom 0.14 eV above r²SCAN's, whose bands overlap by 0.10 eV with the supercell's settings. Since its bands meet or nearly do, r²SCAN's edges needn't be the same states as HSE06's, so whatever rests on them is rough. HSE06 may make the gap of a non-magnetic compound of Co far too wide, as it does that of pyrite, FeS₂, by over 1 eV, and the limits then too deep. The chemical potentials are bounded by the crystal's competing phases, calculated in our DFT code with r²SCAN at 0 K. Any lower form of its own formula is ignored.", "p-type limit: −1.82 eV, counted from the valence-band top into the gap, and so inside the band. Only with the Fermi level there would interstitial Co (3+) and P on Co (2+) cost nothing. This is in the growth that favours p-type doping most, with chemical potentials, counted from the elements at 0 K, of −0.77 eV for Co and −0.43 eV for P.", "In that growth, with the Fermi level at the valence-band top, the formation energies, in the order in which the donors would pin it, are 5.46 eV for interstitial Co (3+), 3.64 eV for P on Co (2+), 5.76 eV for interstitial P (3+), 4.09 eV for interstitial Co (2+, spin 1/2), 4.45 eV for interstitial P (2+, spin 1/2), 8.52 eV for the Co vacancy (3+), 2.96 eV for interstitial Co (+, spin 1), 3.43 eV for interstitial P (+), 7.10 eV for the Co vacancy (2+, spin 1/2), 3.79 eV for the P vacancy (+) and 5.79 eV for the Co vacancy (+, spin 1). Where a defect costs more at a greater charge, by these energies it never takes that charge with the Fermi level in the gap. Interstitial Co (3+) has 2 P at 2.05 Å.", "n-type limit: −0.98 eV, counted from the conduction-band bottom into the gap, and so inside the band. Only with the Fermi level there would the Co vacancy (3−), the P vacancy (4−, spin 1/2) and Co on P (4−, spin 1) cost nothing. This is in the growth that favours n-type doping most, with chemical potentials, counted from the elements at 0 K, of −1.20 eV for Co and −0.28 eV for P.", "In that growth, with the Fermi level at the conduction-band bottom, the formation energies, in the order in which the acceptors would pin it, are 2.93 eV for the Co vacancy (3−), 3.90 eV for the P vacancy (4−, spin 1/2), 3.91 eV for Co on P (4−, spin 1), 2.99 eV for the P vacancy (3−, spin 1), 3.02 eV for interstitial P (3−), 3.41 eV for Co on P (3−, spin 3/2), 2.57 eV for the P vacancy (2−, spin 3/2), 6.63 eV for the P₄ vacancy (5−, spin 1/2), 6.05 eV for the P₄ vacancy (4−, spin 1), 3.02 eV for interstitial P (2−, spin 1/2), 3.09 eV for the Co vacancy (2−, spin 1/2), 3.18 eV for Co on P (2−, spin 2), 6.08 eV for the P₄ vacancy (3−, spin 1/2), 2.42 eV for interstitial P (−), 2.87 eV for the P vacancy (−, spin 1), 6.68 eV for the P₄ vacancy (2−), 3.43 eV for Co on P (−, spin 1/2), 3.50 eV for the Co vacancy (−) and 3.53 eV for interstitial Co (−). Where a defect costs more at a greater charge, by these energies it never takes that charge with the Fermi level in the gap. Around the Co vacancy (3−), its 6 nearest P (at first 2.22 Å away) move by under 0.05 Å on average.", "The P vacancy (3+), the P vacancy (2+), the P₄ vacancy (2+), the P₄ vacancy (+), Co on P (2+), Co on P (+), P on Co (4+) and P on Co (3+) are left out, since each doesn't hold that charge here, and takes electrons from the valence band or from distant atoms. Interstitial Co (3−), interstitial Co (2−), P on Co (2−) and P on Co (−) are left out, since each doesn't hold that charge here, and gives electrons to the conduction band or to distant atoms. Whether a defect holds a charge was tested only in PBEsol or r²SCAN, so a state that is left out might be held with the Fermi level between r²SCAN's band edge and HSE06's. Both limits lie beyond r²SCAN's own band edges, so such a state could pin the Fermi level sooner. A hole or an electron in a wide orbital that is made of a band's own states is taken to move with that band's edge from r²SCAN to HSE06. The formation energies above include that change, which is 0.45 eV for the Co vacancy (+, spin 1), 0.91 eV for the Co vacancy (3+), 0.76 eV for the Co vacancy (2+, spin 1/2), 0.15 eV for interstitial Co (2+, spin 1/2), 0.30 eV for interstitial P (3+), 0.15 eV for interstitial P (2+, spin 1/2), 0.29 eV for the P vacancy (3−, spin 1), 0.71 eV for the P vacancy (4−, spin 1/2), 0.30 eV for the P₄ vacancy (2−), 0.29 eV for the P₄ vacancy (5−, spin 1/2), 0.43 eV for Co on P (4−, spin 1), 0.14 eV for Co on P (−, spin 1/2) and 0.29 eV for Co on P (3−, spin 3/2). Far inside a band, a charge state that wasn't calculated can form first. So may one that the defect doesn't hold at the band's edge. Such a limit can therefore be too hopeful, by up to about 1 eV.", "The remaining notes are on the crystal's structure and ground state.", "The ground state's bands, in r²SCAN, touch or overlap only slightly, and that functional can close a real gap."]}, "run_times": {"this_property": ["Our DFT code, r²SCAN single point (16 atoms, 4×4×4 k-mesh): 7 s on 4 vCPUs (AMD EPYC).", "Our DFT code, HSE06 single point with band energies, 2 runs (16 atoms, 4×4×4 k-mesh): 35 s (bands at 1 k-point) and 47 s (bands at 2 k-points) on 16 vCPUs (AMD EPYC).", "Our DFT code, r²SCAN single point with band energies (16 atoms, 5×5×5 k-mesh, bands at 4 k-points): 6 s on 4 vCPUs (AMD EPYC).", "Our DFT code, r²SCAN DFPT permittivity and Born charges with their ground state (16 atoms, 32 k-points): 5.9 min on 4 vCPUs (AMD EPYC).", "Our DFT code, HSE06 DFPT permittivity and Born charges with their ground state (16 atoms, 32 k-points): 19 min on 16 vCPUs (AMD EPYC).", "Our DFT code, r²SCAN DFPT Γ-point phonons with their ground state (16 atoms, 32 k-points): 17 min on 16 vCPUs (AMD EPYC).", "pydefect, finite-size charge corrections, 141 runs: 2 to 4 s each on 4 vCPUs, summing to 5.5 min.", "Its runs, timed or not, include those on the perfect crystal, and any on an element, but not those behind its hull of competing phases."]}}